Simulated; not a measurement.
{"formula": "ZnIrF6", "space_group": "R-3", "property": "lattice thermal conductivity", "of": {"temperature_K": 300}, "method": {"name": "the phonons' Boltzmann equation with three-phonon, four-phonon and isotope scattering but none by spins, and wave-like tunnelling between branches, on forces from r²SCAN", "program": "The DFT code, phono3py 4.13 and FourPhonon 1.3, with our own scripts for the force constants", "known_error": "Our test against measurement left out runs that failed such a check."}, "notes": ["The crystal is taken as perfectly ordered, and any mixing of its elements on one kind of site, as in a solid solution, would usually lower the conductivity, and greatly if their masses differ widely.", "The forces are those of the ferromagnetic state that was calculated, at 0 K. Heat that the spins carry is left out, and so is their scattering of phonons. That scattering would lower the lattice's part, above all where the spins are disordered. In our test at 300 K, MnF₂, MnO and MnTe, and NiO and Fe₂O₃ with a U, came out at 0.7 to 1.4 times their measured conductivities, but Cr₂O₃ at 3.4 times.", "Wavevectors q are in the reciprocal axes of the conventional cell.", "The values leave out spin–orbit coupling.", "The remaining notes are on the crystal's structure and ground state.", "With spin–orbit coupling a gap in r²SCAN is usually too narrow, so it needn't be nearer the real one than the gap without.", "The magnetic orders were compared without spin–orbit coupling, which is strong on Ir, and can change which is lowest.", "r²SCAN can choose the wrong magnetic order, or give one to a crystal that really has none."], "caution": "Some of these results are doubtful; see the notes after them.", "values": {"conductivity_W_per_m_K": null}, "structure": {"cell": {"a": 4.993, "c": 13.801}, "sites": [["Zn", "3a", 0, 0, 0], ["Ir", "3b", 0, 0, 0.5], ["F", "18f", 0.0097, 0.3592, 0.2491]], "relaxed_in": "r²SCAN", "starting_structure": "a calculated one, made by putting other elements into a structure from the Materials Project or the Crystallography Open Database and relaxing it with the learned potential PET-OMat"}, "ground_state": {"method": "r²SCAN", "program": "dft", "energy_above_hull_meV_per_atom": 0, "magnetic_order": "ferromagnetic", "kind_of_order_is_decided_in_this_method": false}, "notes_on_the_results": {"notes": ["The conductivity isn't settled, since the fitted force constants miss the cubic forces by 25.0%, where the limit is 25%. That is a failure of the fit, which in a magnet or a metal can come of the electrons changing their state as the atoms move.", "The solution itself came to 4.98 W/(m K), as a mean over directions. That and the figures below may be far off, and count as no values. The force constants were fitted to the forces in 170 randomly displaced supercells, with Born charges found by perturbation theory with PBEsol+U, on the crystal as relaxed in that, with a U of 2.5 eV on Ir.", "By direction, the solution came to 4.52 W/(m K) in the plane of a and b, and 5.92 along c.", "The heat capacity is 2.81 MJ/(m³ K). In displacements as large as classical thermal motion's, the cubic forces are 19% of the harmonic ones. The strongest bonds set that figure, which says little of a loosely held atom. Over all the modes, most of which carry little heat, the phonons' widths are on average 4.4% of their frequencies. Four-phonon collisions make 11% of the scattering of those that carry the heat.", "Half of the heat is carried by phonons below 55 cm⁻¹, and nine tenths below 144, in a spectrum that reaches 646 and whose widest gap runs from 346 to 392. Half is carried by free paths of over 16 nm, in modes that hold 2.4% of the heat capacity. Half is carried by phonons that are faster than 2.5 km/s, and half by those that live longer than 6.5 ps. These medians follow whichever modes still carry the heat, so more scattering can raise them.", "By frequency, in steps of 50 cm⁻¹ from zero, the shares of the heat are 45, 39, 6, 3, 1 and 2%, with 4% above 300. By branch, counted from the lowest at each wavevector, the first 6 carry 33, 31, 21, 2, 2 and 3%, and the other 18 together 9%.", "These are the 8 modes with the largest shares of the heat on this mesh of 1,089 wavevectors, each with its number of equivalent wavevectors, its frequency, speed and lifetime, and their joint share: branch 2 at q = (1/11, 0, 0), ×6, 16 cm⁻¹, 3.3 km/s, 55 ps, 5.0%; branch 1 at q = (1/11, 0, 0), ×6, 15 cm⁻¹, 3.2 km/s, 44 ps, 3.8%; branch 3 at q = (1/11, 0, 0), ×6, 24 cm⁻¹, 4.0 km/s, 20 ps, 2.6%; branch 3 at q = (0, 0, 1/3), ×2, 31 cm⁻¹, 3.8 km/s, 30 ps, 1.6%; branch 2 at q = (0, 1/11, 1/3), ×6, 20 cm⁻¹, 2.5 km/s, 28 ps, 1.4%; branch 2 at q = (2/11, 0, 0), ×6, 31 cm⁻¹, 3.3 km/s, 20 ps, 1.3%; branch 3 at q = (1/11, 0, 1/3), ×6, 39 cm⁻¹, 3.7 km/s, 11 ps, 1.2%; branch 2 at q = (1/11, 1/11, 1/3), ×6, 31 cm⁻¹, 2.9 km/s, 21 ps, 1.1%. The modes nearest Γ also stand for the longer waves that the mesh misses, so their shares, and those of the lowest frequencies, depend on the mesh.", "It would be 11% higher without four-phonon scattering, the same with one isotope of each element, and the same by relaxation times. Tunnelling between modes gives 7% of it, or 0.37 W/(m K), which is left out of the shares of the heat above. Our own correction for the longest sound waves, which phono3py's mesh samples poorly, gives 8% of the conductivity. In grains of 100 nm, whose walls scatter every phonon, it is 3.98 W/(m K), or 80% as much. That includes 0.37 W/(m K) of tunnelling, which was calculated again with the walls' scattering added to the modes' widths. Of the heat in those grains, tunnelling aside, half is carried below 62 cm⁻¹ and nine tenths below 166, and the lowest three branches carry 80%. With tunnelling, the conductivity within such a grain is 3.60 W/(m K) along a, 3.60 along b and 4.74 along c. Tunnelling isn't calculated again for the mean values without four-phonon scattering and with one isotope of each element, but is held at 0.37 W/(m K).", "By the fitted force constants, the lowest optical mode at Γ is 137 cm⁻¹, with 100% of its kinetic energy on F; and the lowest mode of the waves that double the cell, at q = (0, 1/2, 1), is 57 cm⁻¹, with 56% of its kinetic energy on Ir, 23% on F and 21% on Zn. A mode can be low because its atoms are heavy, so these shares needn't show which atom is held most loosely.", "At 300 K its phonons are strongly damped. Heat then also shifts their frequencies, which is left out, and can change the value by a third or more.", "A separate calculation of its harmonic spectrum, by frozen waves, found no imaginary mode at its own wavevectors.", "The remaining notes are on the crystal's structure and ground state.", "The magnetic order is undecided, since the lowest states are too close to rank with confidence.", "Without a U, the gap in r²SCAN of a compound with moments on an open d shell can be several times too narrow.", "Spin–orbit coupling takes the ground state's largest spin moment from 0.52 to 0.30 μB."]}, "run_times": {"this_property": ["Drawing of randomly displaced supercells: 2 s on 4 vCPUs (AMD EPYC).", "r²SCAN single point, 174 runs (spin-polarised): from 21 s (24 atoms, 50 k-points) to 3.6 min (40 atoms, 98 k-points) on 16 vCPUs, summing to 3.0 h.", "PBEsol+U single point, 6 runs (8 atoms, spin-polarised): from 5 s (98 k-points) to 14 s (432 k-points) on 4 vCPUs (AMD EPYC), summing to 46 s.", "PBEsol+U search for the lowest filling of the orbitals, 2 runs (8 atoms, 3×3×3 k-mesh, spin-polarised, light settings): 3 to 13 s each on 4 vCPUs (AMD EPYC).", "PBEsol+U relaxation (8 atoms, 6×6×6 k-mesh, spin-polarised, 6 steps): 18 s on 4 vCPUs (AMD EPYC).", "PBEsol+U single point with band energies (8 atoms, 432 k-points, bands at 247 k-points, spin-polarised): 8 s on 16 vCPUs (AMD EPYC).", "PBEsol+U single point with band energies (8 atoms, 432 k-points, bands at 26 k-points, spin-polarised): 11 s on 4 vCPUs (AMD EPYC).", "PBEsol+U DFPT permittivity and Born charges with their ground state (8 atoms, 6×6×6 k-mesh, further k-points of its own for the field's response, spin-polarised): 19 s on 16 vCPUs (AMD EPYC).", "phono3py and FourPhonon, phonon Boltzmann transport with three-phonon scattering and randomly sampled four-phonon processes, after a fit of force constants to given forces (8 atoms, 1,089 three-phonon q-points): 3.2 min on 16 vCPUs (AMD EPYC).", "Together these used 49 vCPU-hours."]}}